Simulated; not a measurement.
{"formula": "Y5Sc4", "space_group": "I4/mmm", "property": "magnetic moments under pressure", "method": {"name": "r²SCAN, from cells of slightly less and more volume with the shape and atoms relaxed, at 0 K", "program": "dft", "known_error": "In our tests of r²SCAN on three strongly magnetic metals, the net moment's fall with pressure was within 12% of the measured one in two of them, but three times too small in YFe₂, and in 29 crystals whose d ln m/d ln V was 1 or more, another meta-GGA found no magnetic order in half, and typically differed by a factor of two in the rest."}, "notes": ["The remaining notes are on the crystal's structure and ground state.", "r²SCAN can give a metal moments that are too large, or that the real one lacks, and can choose the wrong order."], "caution": "The crystal's structure or ground state is in some doubt; see the notes after the results.", "values": {"log_moment_slope_with_log_volume": 0.74, "hydrostatic_bulk_modulus_GPa": 43.2}, "structure": {"cell": {"a": 10.417, "c": 4.931}, "sites": [["Y", "2a", 0, 0, 0], ["Y", "8h", 0.3294, 0.3294, 0], ["Sc", "8i", 0.3471, 0, 0]], "relaxed_in": "r²SCAN", "starting_structure": "a calculated one from the Alexandria database"}, "ground_state": {"method": "r²SCAN", "program": "dft", "energy_above_hull_meV_per_atom": 95, "magnetic_order": "ferrimagnetic", "kind_of_order_is_decided_in_this_method": false}, "notes_on_the_results": {"notes": ["With 2% less and more volume (steps of 0.02 in ln V), and the shape and atoms relaxed, in the same magnetic order, the pressure changes by +0.89 and −0.84 GPa, which is a bulk modulus of 43.2 GPa. Each 1% of volume changes a by 0.33% and c by 0.34%.", "The integral of the spin density's size, which is 0.70 μB per atom, changes by −1.70% when squeezed and by +1.27% when stretched, so d ln m/d ln V is 0.74. The net moment changes by −0.108 and +0.099 μB per formula unit.", "The remaining notes are on the crystal's structure and ground state.", "Another structure of this formula, one from Alexandria in space group P6_3/mcm, lies 16 meV per atom below the crystal.", "The magnetic order is undecided, since the lowest states are too close to rank with confidence."]}, "run_times": {"this_property": ["r²SCAN relaxation in a fixed cell, 7 runs (9 atoms, 320 k-points, spin-polarised): from 18 s (1 step) to 27 s (3 steps) on 16 vCPUs (AMD EPYC), summing to 2.5 min."]}}